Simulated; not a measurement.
{"formula": "Yb(IO3)3·2H2O", "space_group": "P-1", "property": "orbital make-up of the electronic states", "method": {"name": "r²SCAN+rVV10, with Löwdin's projections of the states", "program": "our DFT code", "known_error": "In our tests on 61 crystals, our DFT code and VASP agreed within 0.05 eV on a centre and 1 point on a share nine times in ten, but another choice of orbitals often changes a share by 10 to 60% of itself, and typically moves a centre by 0.1 eV, or by 0.3 for an early metal's d and 0.7 for a metal's p."}, "notes": ["Our DFT code projects the states on free atoms' orbitals, made orthogonal by Löwdin's method, and our own script averages over energy, so counts and shares are approximate.", "A shell's centre is the mean energy of the middle 80% of its filled states, over all its element's atoms, and its marks are the means around their 10% and 90% points. Its count includes its share of the bonds, so a formally empty shell has one too.", "What a shell has below the lowest energy that is counted, as in the 2s bands of N, O and F, is left out, so its count can be short.", "Energies are from the valence-band top, and states are counted down to −12 eV. A shell may have gaps between its marks, so its centre is a mean and needn't be a level. Weight in a distant band can pull a mark far out, and the centre too.", "The shares of the highest filled and the lowest empty state are means over any states that are degenerate with them. Those within 0.3 eV can differ, since a flatter band nearby can outweigh that state.", "The rest of the states lies in shells that aren't named, such as most elements' outer s, or in no orbital, as between the atoms. Most metals' empty p shells aren't projected on, so their neighbours' counts and shares take in part of that weight.", "The d shell of Yb is wide enough to take in part of the neighbours' states, so its weight in the filled states can be too high.", "These states are calculated without spin–orbit coupling, which would split I 5p and Yb 4f.", "The remaining notes are on the crystal's structure and ground state.", "r²SCAN binds trivalent Yb too weakly, by about 0.6 eV for each Yb atom beyond its usual error, and divalent YbCl₂ by 0.4, in our tests against measurement. It also puts Yb's filled 4f levels too high, which narrows the gap of a compound of divalent Yb or closes it.", "Beside the open 4f shell of trivalent Ce, Eu or Yb, the gap in r²SCAN+rVV10 usually opens at the 4f levels, and was 4 to 8 times too narrow in our tests on five oxides.", "With spin–orbit coupling a gap in r²SCAN+rVV10 is usually too narrow, so it needn't be nearer the real one than the gap without.", "r²SCAN+rVV10 can choose the wrong magnetic order, or give one to a crystal that really has none."], "caution": "The crystal's structure or ground state is in some doubt; see the notes after the results.", "values": {"filled_shells": {"Yb 5d": {"electrons_per_atom": 1.2, "centre_eV": -3.56, "lower_mark_eV": -7.3, "upper_mark_eV": -1.2}, "Yb 4f": {"electrons_per_atom": 13.0, "centre_eV": -1.27, "lower_mark_eV": -2.3, "upper_mark_eV": -0.2}, "H 1s": {"electrons_per_atom": 0.4, "centre_eV": -6.65, "lower_mark_eV": -7.4, "upper_mark_eV": -3.6}, "I 5p": {"electrons_per_atom": 2.2, "centre_eV": -5.01, "lower_mark_eV": -7.0, "upper_mark_eV": -2.1}, "O 2p": {"electrons_per_atom": 4.9, "centre_eV": -2.48, "lower_mark_eV": -6.1, "upper_mark_eV": -0.6}}, "shares_within_0.3_eV_of_the_valence_band_top_percent": {"Yb 4f": 47, "O 2p": 45, "I 5p": 3, "the rest": 4}, "shares_within_0.3_eV_of_the_conduction_band_bottom_percent": {"Yb 4f": 93, "O 2p": 6, "the rest": 1}, "shares_of_the_highest_filled_state_percent": {"O 2p": 68, "Yb 4f": 20, "I 5p": 4, "Yb 5d": 1, "the rest": 7}, "shares_of_the_lowest_empty_state_percent": {"Yb 4f": 94, "O 2p": 5, "I 5p": 1, "the rest": 1}, "other_spins_edge_below_the_valence_band_top_eV": 0.06, "other_spins_edge_above_the_conduction_band_bottom_eV": 3.05, "top_and_bottom_have_opposite_spins": false}, "structure": {"cell": {"a": 6.934, "b": 7.086, "c": 10.423, "alpha": 94.25, "beta": 104.67, "gamma": 109.5}, "sites": [["Yb", "2i", 0.109, 0.413, 0.2886], ["H", "2i", 0.1218, 0.256, 0.9004], ["H", "2i", 0.1968, 0.0721, 0.8918], ["H", "2i", 0.1777, 0.0287, 0.3133], ["H", "2i", 0.2882, 0.0943, 0.202], ["I", "2i", 0.2794, 0.725, 0.0384], ["I", "2i", 0.2804, 0.3554, 0.6655], ["I", "2i", 0.3117, 0.8489, 0.5706], ["O", "2i", 0.0819, 0.628, 0.1288], ["O", "2i", 0.0883, 0.8546, 0.6302], ["O", "2i", 0.1026, 0.804, 0.9114], ["O", "2i", 0.1478, 0.7354, 0.3965], ["O", "2i", 0.226, 0.1411, 0.2671], ["O", "2i", 0.2271, 0.5629, 0.7479], ["O", "2i", 0.2434, 0.2194, 0.8937], ["O", "2i", 0.2894, 0.468, 0.5138], ["O", "2i", 0.3905, 0.1114, 0.5408], ["O", "2i", 0.4386, 0.9702, 0.1417], ["O", "2i", 0.4336, 0.5476, 0.2455]], "relaxed_in": "r²SCAN+rVV10", "starting_structure": "a measured one from the Crystallography Open Database"}, "ground_state": {"method": "r²SCAN+rVV10", "program": "our DFT code", "energy_above_hull_meV_per_atom": 0, "magnetic_order": "ferromagnetic", "kind_of_order_is_decided_in_this_method": false}, "notes_on_the_results": {"notes": ["The remaining notes are on the crystal's structure and ground state.", "The magnetic order is undecided, since the lowest states are too close to rank with confidence.", "The ground state's band edges weren't searched for again with spin–orbit coupling, so its gap with that may be too wide."]}, "run_times": {"this_property": ["Our DFT code, r²SCAN+rVV10 single point with density of states (38 atoms, 75 k-points, 486-point k-mesh for the density of states, spin-polarised): 9.3 min on 16 vCPUs (AMD EPYC)."]}}